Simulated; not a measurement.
{"series": "on bare Ge(100), with buckled dimers (p(2×2)): MCl₄ dissociates at its bond to Cl", "what_changes": "the central atom M", "about": "These values are gathered from the members' own records, and the series may have further members that aren't given here. A pair of members is compared in the methods that have both. The methods disagree on it if two put it in opposite orders, each by more than any stated margin, and it's otherwise too close to tell if one is within that margin. Signs are counted likewise. A percentage is null where the mean size is within the margin. Agreement between methods doesn't show that they're right.", "quantities": [{"quantity": "the barrier from the lowest earlier minimum on the surface to the saddle, in eV", "methods_and_checks": ["Plane-wave PAW DFT on slabs in the DFT code, with no zero-point terms. A learned potential proposed the structures, r²SCAN+rVV10 converged them, and any other method is a single point on those. This sort of step missed our check against measurements. Against 2 measured activation energies of water's and methanol's sticking on Si(001), with zero-point terms added, r²SCAN+rVV10 was off by 0.45 eV on average (123% of their mean size), and too low in each. On the same structures the error was 0.27 eV (74%) in HSE06-D3(BJ), 0.33 eV (92%) in rev-vdW-DF2, 0.15 eV (40%) in RPBE. An apparent activation energy of sticking is only a rough measure of the saddle's energy from the gas. No precursor was checked. RPBE has no dispersion term, so can put a state that dispersion binds, as it does a large adsorbed molecule, far too high. The methods' agreement is therefore also counted without it."], "members": [{"member": "Hf", "r²SCAN+rVV10": 0.18, "HSE06-D3(BJ)": 0.15, "rev-vdW-DF2": 0.2, "RPBE": 0.19}, {"member": "Si", "r²SCAN+rVV10": 0.43, "HSE06-D3(BJ)": 0.44, "rev-vdW-DF2": 0.41, "RPBE": 0.61}, {"member": "Ti", "note": "A path with no barrier was found."}, {"member": "Zr", "r²SCAN+rVV10": 0.25, "HSE06-D3(BJ)": 0.23, "rev-vdW-DF2": 0.3, "RPBE": 0.18}], "agreement": {"margin": 0.03, "all methods but RPBE": {"on_each_member's_sign": {"agree": 3, "disagree": 0}, "on_each_pair's_order": {"agree": 3, "disagree": 0}}, "all methods": {"on_each_member's_sign": {"agree": 3, "disagree": 0}, "on_each_pair's_order": {"agree": 2, "disagree": 0, "too_close_to_tell": 1}}, "HSE06-D3(BJ) against r²SCAN+rVV10": {"on_each_member's_sign": {"agree": 3, "disagree": 0}, "on_each_pair's_order": {"agree": 3, "disagree": 0}, "mean_difference": -0.0133, "mean_absolute_difference_as_percent_of_the_mean_size": 7.0, "mean_absolute_difference_in_changes_between_members_as_percent_of_their_mean_size": 16.0}, "rev-vdW-DF2 against r²SCAN+rVV10": {"on_each_member's_sign": {"agree": 3, "disagree": 0}, "on_each_pair's_order": {"agree": 3, "disagree": 0}, "mean_difference": 0.0167, "mean_absolute_difference_as_percent_of_the_mean_size": 10.5, "mean_absolute_difference_in_changes_between_members_as_percent_of_their_mean_size": 28.0}, "RPBE against r²SCAN+rVV10": {"on_each_member's_sign": {"agree": 3, "disagree": 0}, "on_each_pair's_order": {"agree": 2, "disagree": 0, "too_close_to_tell": 1}, "mean_difference": 0.04, "mean_absolute_difference_as_percent_of_the_mean_size": 30.2, "mean_absolute_difference_in_changes_between_members_as_percent_of_their_mean_size": 100.0}}}, {"quantity": "the largest rise on the whole way from the reactants to the products, any desorption included, in eV", "methods_and_checks": ["Plane-wave PAW DFT on slabs in the DFT code, with no zero-point terms. A learned potential proposed the structures, r²SCAN+rVV10 converged them, and any other method is a single point on those. This sort of step missed our check against measurements. Against 2 measured activation energies of water's and methanol's sticking on Si(001), with zero-point terms added, r²SCAN+rVV10 was off by 0.45 eV on average (123% of their mean size), and too low in each. On the same structures the error was 0.27 eV (74%) in HSE06-D3(BJ), 0.33 eV (92%) in rev-vdW-DF2, 0.15 eV (40%) in RPBE. An apparent activation energy of sticking is only a rough measure of the saddle's energy from the gas. No precursor was checked. RPBE has no dispersion term, so can put a state that dispersion binds, as it does a large adsorbed molecule, far too high. The methods' agreement is therefore also counted without it."], "members": [{"member": "Hf", "r²SCAN+rVV10": 0.18, "HSE06-D3(BJ)": 0.15, "rev-vdW-DF2": 0.2, "RPBE": 0.19}, {"member": "Si", "r²SCAN+rVV10": 0.43, "HSE06-D3(BJ)": 0.44, "rev-vdW-DF2": 0.41, "RPBE": 0.93}, {"member": "Ti", "note": "A path with no barrier was found. The rise from the adsorbed complex is unknown."}, {"member": "Zr", "r²SCAN+rVV10": 0.25, "HSE06-D3(BJ)": 0.23, "rev-vdW-DF2": 0.3, "RPBE": 0.18}], "agreement": {"margin": 0.03, "all methods but RPBE": {"on_each_member's_sign": {"agree": 3, "disagree": 0}, "on_each_pair's_order": {"agree": 3, "disagree": 0}}, "all methods": {"on_each_member's_sign": {"agree": 3, "disagree": 0}, "on_each_pair's_order": {"agree": 2, "disagree": 0, "too_close_to_tell": 1}}, "HSE06-D3(BJ) against r²SCAN+rVV10": {"on_each_member's_sign": {"agree": 3, "disagree": 0}, "on_each_pair's_order": {"agree": 3, "disagree": 0}, "mean_difference": -0.0133, "mean_absolute_difference_as_percent_of_the_mean_size": 7.0, "mean_absolute_difference_in_changes_between_members_as_percent_of_their_mean_size": 16.0}, "rev-vdW-DF2 against r²SCAN+rVV10": {"on_each_member's_sign": {"agree": 3, "disagree": 0}, "on_each_pair's_order": {"agree": 3, "disagree": 0}, "mean_difference": 0.0167, "mean_absolute_difference_as_percent_of_the_mean_size": 10.5, "mean_absolute_difference_in_changes_between_members_as_percent_of_their_mean_size": 28.0}, "RPBE against r²SCAN+rVV10": {"on_each_member's_sign": {"agree": 3, "disagree": 0}, "on_each_pair's_order": {"agree": 2, "disagree": 0, "too_close_to_tell": 1}, "mean_difference": 0.147, "mean_absolute_difference_as_percent_of_the_mean_size": 67.4, "mean_absolute_difference_in_changes_between_members_as_percent_of_their_mean_size": 228.0}}}, {"quantity": "the saddle's energy from the gas, in eV", "methods_and_checks": ["Plane-wave PAW DFT on slabs in the DFT code, with no zero-point terms. A learned potential proposed the structures, r²SCAN+rVV10 converged them, and any other method is a single point on those. This sort of step missed our check against measurements. Against 2 measured activation energies of water's and methanol's sticking on Si(001), with zero-point terms added, r²SCAN+rVV10 was off by 0.45 eV on average (123% of their mean size), and too low in each. On the same structures the error was 0.27 eV (74%) in HSE06-D3(BJ), 0.33 eV (92%) in rev-vdW-DF2, 0.15 eV (40%) in RPBE. An apparent activation energy of sticking is only a rough measure of the saddle's energy from the gas. No precursor was checked. RPBE has no dispersion term, so can put a state that dispersion binds, as it does a large adsorbed molecule, far too high. The methods' agreement is therefore also counted without it."], "members": [{"member": "Hf", "r²SCAN+rVV10": -0.93, "HSE06-D3(BJ)": -1.2, "rev-vdW-DF2": -0.64, "RPBE": 0.15}, {"member": "Si", "r²SCAN+rVV10": 0.0, "HSE06-D3(BJ)": -0.2, "rev-vdW-DF2": 0.02, "RPBE": 0.93}, {"member": "Ti", "note": "A path with no barrier was found."}, {"member": "Zr", "r²SCAN+rVV10": -1.0, "HSE06-D3(BJ)": -1.26, "rev-vdW-DF2": -0.69, "RPBE": 0.11}], "agreement": {"margin": 0.03, "all methods but RPBE": {"on_each_member's_sign": {"agree": 2, "disagree": 0, "too_close_to_tell": 1}, "on_each_pair's_order": {"agree": 3, "disagree": 0}}, "all methods": {"on_each_member's_sign": {"agree": 0, "disagree": 3}, "on_each_pair's_order": {"agree": 3, "disagree": 0}}, "HSE06-D3(BJ) against r²SCAN+rVV10": {"on_each_member's_sign": {"agree": 2, "disagree": 0, "too_close_to_tell": 1}, "on_each_pair's_order": {"agree": 3, "disagree": 0}, "mean_difference": -0.243, "mean_absolute_difference_as_percent_of_the_mean_size": 37.8, "mean_absolute_difference_in_changes_between_members_as_percent_of_their_mean_size": 7.0}, "rev-vdW-DF2 against r²SCAN+rVV10": {"on_each_member's_sign": {"agree": 2, "disagree": 0, "too_close_to_tell": 1}, "on_each_pair's_order": {"agree": 3, "disagree": 0}, "mean_difference": 0.207, "mean_absolute_difference_as_percent_of_the_mean_size": 32.1, "mean_absolute_difference_in_changes_between_members_as_percent_of_their_mean_size": 29.0}, "RPBE against r²SCAN+rVV10": {"on_each_member's_sign": {"agree": 0, "disagree": 2, "too_close_to_tell": 1}, "on_each_pair's_order": {"agree": 3, "disagree": 0}, "mean_difference": 1.04, "mean_absolute_difference_as_percent_of_the_mean_size": 161.7, "mean_absolute_difference_in_changes_between_members_as_percent_of_their_mean_size": 18.0}}}, {"quantity": "the adsorption energy, in eV", "methods_and_checks": ["Plane-wave PAW DFT on slabs in the DFT code, with no zero-point terms. A learned potential proposed the structures, r²SCAN+rVV10 converged them, and any other method is a single point on those. This sort of step missed our check against measurements. Against 2 measured activation energies of water's and methanol's sticking on Si(001), with zero-point terms added, r²SCAN+rVV10 was off by 0.45 eV on average (123% of their mean size), and too low in each. On the same structures the error was 0.27 eV (74%) in HSE06-D3(BJ), 0.33 eV (92%) in rev-vdW-DF2, 0.15 eV (40%) in RPBE. An apparent activation energy of sticking is only a rough measure of the saddle's energy from the gas. No precursor was checked. RPBE has no dispersion term, so can put a state that dispersion binds, as it does a large adsorbed molecule, far too high. The methods' agreement is therefore also counted without it."], "members": [{"member": "Hf", "r²SCAN+rVV10": -1.11, "HSE06-D3(BJ)": -1.35, "rev-vdW-DF2": -0.83, "RPBE": -0.04}, {"member": "Si", "r²SCAN+rVV10": -0.44, "HSE06-D3(BJ)": -0.63, "rev-vdW-DF2": -0.39, "RPBE": 0.32}, {"member": "Ti", "r²SCAN+rVV10": -1.15, "HSE06-D3(BJ)": -1.41, "rev-vdW-DF2": -0.9, "RPBE": 0.25}, {"member": "Zr", "r²SCAN+rVV10": -1.25, "HSE06-D3(BJ)": -1.49, "rev-vdW-DF2": -0.99, "RPBE": 0.18}], "agreement": {"margin": 0.03, "all methods but RPBE": {"on_each_member's_sign": {"agree": 4, "disagree": 0}, "on_each_pair's_order": {"agree": 6, "disagree": 0}}, "all methods": {"on_each_member's_sign": {"agree": 1, "disagree": 3}, "on_each_pair's_order": {"agree": 4, "disagree": 2}}, "HSE06-D3(BJ) against r²SCAN+rVV10": {"on_each_member's_sign": {"agree": 4, "disagree": 0}, "on_each_pair's_order": {"agree": 6, "disagree": 0}, "mean_difference": -0.232, "mean_absolute_difference_as_percent_of_the_mean_size": 23.5, "mean_absolute_difference_in_changes_between_members_as_percent_of_their_mean_size": 8.5}, "rev-vdW-DF2 against r²SCAN+rVV10": {"on_each_member's_sign": {"agree": 4, "disagree": 0}, "on_each_pair's_order": {"agree": 6, "disagree": 0}, "mean_difference": 0.21, "mean_absolute_difference_as_percent_of_the_mean_size": 21.3, "mean_absolute_difference_in_changes_between_members_as_percent_of_their_mean_size": 28.3}, "RPBE against r²SCAN+rVV10": {"on_each_member's_sign": {"agree": 1, "disagree": 3}, "on_each_pair's_order": {"agree": 4, "disagree": 2}, "mean_difference": 1.17, "mean_absolute_difference_as_percent_of_the_mean_size": 118.0, "mean_absolute_difference_in_changes_between_members_as_percent_of_their_mean_size": 94.7}}}, {"quantity": "the reaction energy, in eV", "methods_and_checks": ["Plane-wave PAW DFT on slabs in the DFT code, with no zero-point terms. A learned potential proposed the structures, r²SCAN+rVV10 converged them, and any other method is a single point on those. This sort of step missed our check against measurements. Against 2 measured activation energies of water's and methanol's sticking on Si(001), with zero-point terms added, r²SCAN+rVV10 was off by 0.45 eV on average (123% of their mean size), and too low in each. On the same structures the error was 0.27 eV (74%) in HSE06-D3(BJ), 0.33 eV (92%) in rev-vdW-DF2, 0.15 eV (40%) in RPBE. An apparent activation energy of sticking is only a rough measure of the saddle's energy from the gas. No precursor was checked. RPBE has no dispersion term, so can put a state that dispersion binds, as it does a large adsorbed molecule, far too high. The methods' agreement is therefore also counted without it."], "members": [{"member": "Hf", "note": "In RPBE another of its products lies lower.", "r²SCAN+rVV10": -1.0, "HSE06-D3(BJ)": -1.28, "rev-vdW-DF2": -0.68, "RPBE": 0.37}, {"member": "Si", "r²SCAN+rVV10": -1.75, "HSE06-D3(BJ)": -2.0, "rev-vdW-DF2": -1.49, "RPBE": -0.74}, {"member": "Ti", "note": "In RPBE another of its products lies lower.", "r²SCAN+rVV10": -1.33, "HSE06-D3(BJ)": -1.63, "rev-vdW-DF2": -1.0, "RPBE": 0.01}, {"member": "Zr", "note": "In rev-vdW-DF2 and RPBE another of its products lies lower.", "r²SCAN+rVV10": -1.14, "HSE06-D3(BJ)": -1.34, "rev-vdW-DF2": -0.65, "RPBE": 0.42}], "agreement": {"margin": 0.03, "all methods but RPBE": {"on_each_member's_sign": {"agree": 4, "disagree": 0}, "on_each_pair's_order": {"agree": 5, "disagree": 0, "too_close_to_tell": 1}}, "all methods": {"on_each_member's_sign": {"agree": 1, "disagree": 2, "too_close_to_tell": 1}, "on_each_pair's_order": {"agree": 5, "disagree": 1}}, "HSE06-D3(BJ) against r²SCAN+rVV10": {"on_each_member's_sign": {"agree": 4, "disagree": 0}, "on_each_pair's_order": {"agree": 6, "disagree": 0}, "mean_difference": -0.258, "mean_absolute_difference_as_percent_of_the_mean_size": 19.7, "mean_absolute_difference_in_changes_between_members_as_percent_of_their_mean_size": 13.5}, "rev-vdW-DF2 against r²SCAN+rVV10": {"on_each_member's_sign": {"agree": 4, "disagree": 0}, "on_each_pair's_order": {"agree": 5, "disagree": 0, "too_close_to_tell": 1}, "mean_difference": 0.35, "mean_absolute_difference_as_percent_of_the_mean_size": 26.8, "mean_absolute_difference_in_changes_between_members_as_percent_of_their_mean_size": 28.7}, "RPBE against r²SCAN+rVV10": {"on_each_member's_sign": {"agree": 1, "disagree": 2, "too_close_to_tell": 1}, "on_each_pair's_order": {"agree": 5, "disagree": 1}, "mean_difference": 1.32, "mean_absolute_difference_as_percent_of_the_mean_size": 101.1, "mean_absolute_difference_in_changes_between_members_as_percent_of_their_mean_size": 68.9}}}]}